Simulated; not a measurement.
{"formula": "AgBiCr2O8", "space_group": "I-4", "property": "point defect", "of": {"defect": "Ag on Bi's site"}, "method": {"name": "r²SCAN supercell at one k-point, searched from several starting structures in PBEsol, corrected for its size, and set against HSE06's band edges", "program": "VASP 6.6.1, with our DFT code for the band edges and the permittivity, and pydefect 0.10.1 for the correction", "known_error": "This sort of defect wasn't checked systematically, but donors' levels deeper than 0.1 eV were 0.4 eV from measured ones on average, and anion vacancies' 0.6 eV, and localised holes were up to 0.8 eV too deep; formation energies were 0.5 eV off for Schottky and Frenkel pairs, nearly all in halides, and a like calculation of neutral oxygen vacancies was 0.8 eV off."}, "notes": ["Charges from 0 to −4 were calculated, in a supercell of 60 atoms whose images lie 9.9 Å apart. There, at one mean-value k-point, away from Γ, VASP relaxed 17 defect structures with PBEsol, and then, with r²SCAN, the best at each charge that the defect held. A relaxation stops, often at its first step in the second functional, once it is predicted to gain under 4 meV more in the first or 8 meV in the second, and that gain is counted. One that runs out of steps may have up to 50 meV left. The size correction (after Kumagai and Oba) uses a static permittivity taken as 139 to over 200 by axis. In our DFT code's perturbation theory with r²SCAN a polar vibration is imaginary, at 24i cm⁻¹, so the crystal has no static permittivity of its own, and that vibration is taken as real and very soft.", "Each charge's spin was chosen at a k-point that splits degenerate levels, and in PBEsol unless another came close there, so a higher one may be the true one. Only the nearest neighbours are listed, so longer bonds may be left out. In such a compound of Bi and Cr, HSE06's gap may be too wide as well as too narrow, and the levels' depths err with it. The edges' error also passes into the formation energies of charged states, and of those with a shallow or localised carrier.", "The remaining notes are on the crystal's structure and ground state.", "The gap in r²SCAN is typically 20 to 30% too narrow, by our tests.", "With spin–orbit coupling a gap in r²SCAN is usually too narrow, so it needn't be nearer the real one than the gap without."], "caution": "Some of these results are doubtful; see the notes after them.", "values": {"host_band_gap_eV": 2.54, "stable_charges": [0, -1, -2], "further_charges_may_be_stable": true, "transition_levels": [{"charges": "0/-1", "above_valence_band_eV": null, "below_conduction_band_eV": null}, {"charges": "-1/-2", "above_valence_band_eV": null, "below_conduction_band_eV": null}], "formation_energy_with_fermi_level_at_valence_band_top_eV": {"0": 2.76, "-1": null, "-2": 3.7}, "formation_energy_with_fermi_level_in_mid_gap_eV": 1.16, "growth_for_these_energies": {"chemical_potentials_from_elements_at_0_K_eV": {"Ag": -0.21, "Bi": -2.68}, "in_equilibrium_with": ["solid Ag₂CrO₄ from the Materials Project", "solid Bi₆Cr₂O₁₅ from the Materials Project", "solid CrO₂ from the Materials Project"]}, "unpaired_electrons": {"0": 0, "-1": 1, "-2": 0}}, "structure": {"cell": {"a": 5.069, "c": 11.626}, "sites": [["Ag", "2a", 0, 0, 0], ["Bi", "2c", 0, 0.5, 0.25], ["Cr", "2b", 0, 0, 0.5], ["Cr", "2d", 0, 0.5, 0.75], ["O", "8g", 0.1232, 0.2398, 0.4201], ["O", "8g", 0.1295, 0.7435, 0.8259]], "relaxed_in": "r²SCAN", "starting_structure": "a measured one from the Crystallography Open Database"}, "ground_state": {"method": "r²SCAN", "program": "our DFT code", "energy_above_hull_meV_per_atom": 0, "magnetic_order": "none"}, "notes_on_the_results": {"notes": ["By its imaginary polar vibration the perfect crystal would distort at 0 K, and these numbers are for the undistorted form.", "Aligned by the mean electrostatic potential, HSE06's valence-band top lies 0.71 eV below r²SCAN's, and its conduction-band bottom 0.32 eV above r²SCAN's, whose gap is 1.52 eV with the supercell's settings. These values leave out spin–orbit coupling, which narrows the ground state's gap by 0.21 eV. Unless it is said below, a deep level stays put while those edges move, so its depth changes by that edge's shift.", "At a charge of −2, it has 8 O at 2.48 to 2.55 Å, where Bi had 8 O at 2.45 Å. At a charge of 0, it has 7 O at 2.35 to 2.72 Å, where Bi had 8 O at 2.45 Å (of which 1 O is now 3.02 Å away), and lies 0.5 Å off the site, and one O atom has moved 1.1 Å off its site, and two O have formed a bond of 1.45 Å. At a charge of −1 the defect has the localised hole. 56% of its orbital is on one Ag, with 13% in all on two O nearby. The Ag's 8 bonds to O, of 2.49 Å, change by between −0.23 and +0.20 Å. The Ag moves 0.20 Å relative to those neighbours.", "By these energies the crystal can't form from O₂ at 1000 K and 1 bar (−1.10 eV for O), so the growth that needs the least of that gas is taken, whether or not it is the best.", "The following capture's numbers are only for information, and aren't settled, since the energy of one of its two charges isn't. At a charge of −1 the defect can capture an electron from the conduction-band bottom, which frees 1.97 eV. The atoms then move, by 2.9 amu^½ Å in mass-weighted distance, and give 0.51 eV to phonons, so the emission peaks at 1.46 eV. Of that relaxation, 0.27 eV is the correction for the cell's size, mostly for the ions' polarisation beyond it. The motion and its forces are only those within the cell. By the forces that set off that motion, the phonons' mean energy is 52 meV, and so the Huang–Rhys factor is 9.8. That makes the band 0.38 eV wide at half its height in the cold, and 0.44 eV at 300 K. The two states' parabolas cross 1.0 eV up, which is the classical barrier to capture without light. Any error in HSE06's gap passes into these energies.", "Where Ag has a partly filled d or f shell, its levels are less sure, since r²SCAN misplaces such a shell. No run was made at a positive charge, since the search stops where PBEsol shows no level of the defect's own for more holes, so such a state isn't ruled out.", "A hole traps itself beside it by 0.57 eV, and in the perfect crystal by 0.42 eV, so the defect hardly binds it, and the energy and levels at a charge of −1 aren't counted.", "These numbers aren't settled, and are only for information. With the Fermi level at the valence-band top, the formation energy came out at 3.13 eV at a charge of −1. A localised carrier's energy is from an orbital of the distorted cell without it, and moves with its band edge from r²SCAN to HSE06. Counted from the valence-band top, the runs put the level (0/−1) at 0.38 eV and the level (−1/−2) at 0.57 eV.", "With the Fermi level less than 0.69 eV below the conduction-band bottom its energy is below zero, so it would form until it had pushed the Fermi level back."]}, "run_times": {"this_property": ["Our DFT code, r²SCAN single point (12 atoms, 75 k-points): 8 s on 4 vCPUs (Intel Xeon).", "Our DFT code, HSE06 single point with band energies (12 atoms, 75 k-points, bands at 5 k-points): 2.1 min on 16 vCPUs (Intel Xeon).", "Our DFT code, r²SCAN single point with band energies (12 atoms, 128 k-points, bands at 4 k-points): 11 s on 4 vCPUs (Intel Xeon).", "Our DFT code, r²SCAN DFPT Γ-point phonons, permittivity and Born charges with their ground state (12 atoms, 128 k-points, further k-points of its own for the field's response): 30 s on 16 vCPUs (AMD EPYC).", "Our DFT code, r²SCAN DFPT Γ-point phonons with their ground state (12 atoms, 432 k-points): 62 s on 16 vCPUs (AMD EPYC).", "pydefect, finite-size charge corrections, 24 runs: 2 to 6 s each on 4 vCPUs, summing to 76 s.", "Its runs, timed or not, include those on the perfect crystal, and any on an element, but not those behind its hull of competing phases."]}}